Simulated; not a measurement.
{"formula": "ScPaCl6", "space_group": "C2/m", "property": "effective masses", "method": {"name": "r²SCAN+rVV10 without spin–orbit coupling or phonons, as the bare bands' conductivity masses, averaged over each edge's carriers at 300 K", "program": "The DFT code and BoltzTraP2 26.3.1", "known_error": "We have no test on magnets or on f bands, whose masses depend strongly on the functional."}, "notes": ["A carrier's mass is the harmonic mean over directions.", "The distance to the next band is the least at one k-point, among the states within 0.1 eV of the edge.", "The moments are held in their order, which a real crystal may have lost at 300 K. Another order, even of nearly the same energy, can halve or double a heavy mass.", "Values are capped at 50 mₑ. A heavier mass is only rough, and the interpolation's noise can make it far too light.", "In reality an actinide's 5f bands are much changed by spin–orbit coupling and by correlation, which are left out, so the figures for any edge that is made of them are only a rough guide.", "The remaining notes are on the crystal's structure and ground state.", "Few compounds of Pa have been made, so a missing competing phase is likelier than usual.", "A partly filled 5f shell has several states in r²SCAN, and a calculation can end in one that is up to 0.1 eV per atom above the lowest, with another gap and another ranking of the magnetic orders.", "r²SCAN puts the filled 5f levels of protactinium too high and the empty ones too low, so the real gap may be much wider than r²SCAN's, as it was by 1.5 to 2 eV in our tests of three dioxides.", "r²SCAN+rVV10 can choose the wrong magnetic order, or give one to a crystal that really has none."], "caution": "Some of these results are doubtful; see the notes after them.", "values": {"electron_mass_mₑ": 0.86, "electron_masses_by_direction_mₑ": {"at 2° from [101]": 0.3, "at 2° from [10−1]": 9.6, "along b": "over 50"}, "electron_mass_within_layers_mₑ": 0.57, "electron_density_of_states_mass_mₑ": 4.4, "effective_density_of_conduction_states_at_300_K_per_cm3": 2.3e+20, "distance_to_the_next_conduction_band_of_its_spin_eV": 0.06, "hole_mass_mₑ": 1.2, "hole_masses_by_direction_mₑ": {"along [101]": 0.41, "along b": 16, "along [10−1]": 35}, "hole_mass_within_layers_mₑ": 0.81, "hole_density_of_states_mass_mₑ": 4.0, "effective_density_of_valence_states_at_300_K_per_cm3": 2e+20, "distance_to_the_next_valence_band_of_its_spin_eV": 0.49}, "structure": {"cell": {"a": 6.478, "b": 11.006, "c": 6.453, "beta": 108.27}, "sites": [["Sc", "2a", 0, 0, 0], ["Pa", "2d", 0, 0.5, 0.5], ["Cl", "4i", 0.2487, 0, 0.7639], ["Cl", "8j", 0.2294, 0.1637, 0.2399]], "relaxed_in": "r²SCAN+rVV10", "starting_structure": "a calculated one from the Alexandria database"}, "ground_state": {"method": "r²SCAN+rVV10", "program": "dft", "energy_above_hull_meV_per_atom": 66, "magnetic_order": "antiferromagnetic"}, "notes_on_the_results": {"notes": ["Electrons: 0.30 mₑ at 2° from [101], 9.58 at 2° from [10−1] and 700 along b, with a harmonic mean of 0.86. Within the layers the mass runs from 0.30 mₑ at 2° from [101] to 9.58 at 2° from [10−1], with a harmonic mean of 0.57. Their density-of-states mass, with all bands and valleys, is 4.39 mₑ. At the edge's own wavevector, the next band of its spin lies 0.26 eV higher. Among the states within 0.1 eV of the edge, that vertical distance falls to about 0.06 eV.", "The gap of these bands, 0.24 eV, is well under HSE06's, 0.62, so a light band's mass is probably too light.", "The magnetic cell is twice as large as the crystal's primitive cell. That folds the bands, so the next band can be the same one, brought from another wavevector.", "The remaining notes are on the crystal's structure and ground state.", "The ground state's moments on protactinium are the spins alone, without the orbital moments that spin–orbit coupling brings. The real moments on protactinium, and their order, may be quite different, or they may vanish."]}, "run_times": {"this_property": ["r²SCAN+rVV10 single point with band energies, 7 runs (16 atoms, 96 k-points, spin-polarised): from 14 s (bands at 44 k-points) to 78 s (bands at 320 k-points) on 16 vCPUs, summing to 5.0 min.", "BoltzTraP2, band interpolation and Boltzmann transport (16 atoms, 12 bands, 564 irreducible k-points): 19 s on 4 vCPUs (Intel Xeon).", "Together these used 81 vCPU-minutes."]}}